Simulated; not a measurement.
{"formula": "La5Rh3", "space_group": "P-1", "property": "plasma frequency and Fermi velocity", "method": {"name": "r²SCAN", "program": "The DFT code and BoltzTraP2 26.3.1", "known_error": "In our tests on 28 metals, its plasma frequencies missed the measured ones by 13% in the median and were mostly too high, most of all in the magnets Fe and FeSn, at 1.7 and 2.6 times the measured."}, "notes": ["BoltzTraP2 interpolated the bands from 5602 irreducible k-points. The sums over the Fermi surface are at 300 K, without spin–orbit coupling. The plasma frequency is Drude's, unscreened. All electrons are taken to have one mean free path λ, which isn't calculated. Correlations that make electrons heavier are left out."], "structure": {"cell": {"a": 6.928, "b": 7.478, "c": 9.178, "alpha": 87.54, "beta": 79.57, "gamma": 78.04}, "sites": [["La", "2i", 0.0241, 0.2974, 0.3355], ["La", "2i", 0.1238, 0.8101, 0.2448], ["La", "2i", 0.2734, 0.4352, 0.9556], ["La", "2i", 0.3621, 0.9101, 0.8348], ["La", "2i", 0.4573, 0.2654, 0.5365], ["Rh", "2i", 0.0129, 0.1918, 0.04], ["Rh", "2i", 0.2001, 0.9952, 0.5412], ["Rh", "2i", 0.3987, 0.4605, 0.2513]], "relaxed_in": "r²SCAN", "starting_structure": "a calculated one from the Alexandria database"}, "values": {"plasma_frequency_eV": 1.9, "rms_fermi_velocity_1e5_m_per_s": 2.36, "resistivity_times_mean_free_path_1e-16_ohm_m2": 34.6, "lowest_plasma_frequency_eV": 1.71, "highest_plasma_frequency_eV": 2.01, "resistivity_times_mean_free_path_along_best_axis_1e-16_ohm_m2": 30.6, "resistivity_times_mean_free_path_along_worst_axis_1e-16_ohm_m2": 41.4}, "ground_state": {"method": "r²SCAN", "program": "dft", "energy_above_hull_meV_per_atom": 0, "magnetic_order": "none"}, "notes_on_the_results": {"notes": ["The plasma frequency is 2.01 eV at 13° from [110], 1.97 at 15° from [1−11] and 1.71 at 21° from [1−1−1], with a root mean square of 1.90. On their own k-mesh, these sums have 0.71 states per eV and atom at the Fermi level.", "The resistivity times λ is 30.6 × 10⁻¹⁶ Ω m² at 13° from [110], 33.5 at 14° from [01−1] and 41.4 at 21° from [1−1−1], with a harmonic mean of 34.6."]}, "run_times": {"this_property": ["r²SCAN single point with band energies, 17 runs (16 atoms, 120 k-points): from 35 s (bands at 82 k-points) to 1.7 min (bands at 800 k-points) on 16 vCPUs (AMD EPYC), summing to 22 min.", "BoltzTraP2, band interpolation and Boltzmann transport, 4 runs (16 atoms, 9 bands): from 2 s (82 irreducible k-points) to 16 s (1,982 irreducible k-points) on 4 vCPUs (AMD EPYC), summing to 24 s.", "BoltzTraP2, band interpolation and Boltzmann transport (16 atoms, 9 bands, 5,602 irreducible k-points): 1.8 min on 32 vCPUs (Intel Xeon).", "Together these used 6.8 vCPU-hours."]}}